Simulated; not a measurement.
{"title": "A matched pair for the selective deposition of HfO₂: HfCp₂Me₂, with no inhibitor, on Cu(111) and on SiO₂", "precursor": "HfCp₂Me₂ [bis(cyclopentadienyl)dimethylhafnium]", "series": ["Selective deposition: HfCp₂Me₂ [bis(cyclopentadienyl)dimethylhafnium], with no inhibitor, on two surfaces. The first is each member in turn, and the second is amorphous SiO₂ with 4.1 OH per nm²", "Selective deposition: each precursor, with no inhibitor, on two surfaces. The first is bare Cu(111), and the second is amorphous SiO₂ with 4.1 OH per nm²", "Selective deposition: HfCp₂Me₂ [bis(cyclopentadienyl)dimethylhafnium], with no inhibitor, on two surfaces. The first is bare Cu(111), and the second is each member in turn"], "method": "Plane-wave PAW DFT, on periodic slabs. Learned potentials quenched any glass and proposed the poses and paths, and r²SCAN+rVV10 refined the lowest, so it gives the structures, bond lengths and charges. The other functionals' energies are single points on those structures, with hybrids only where the slab has a gap. A lower pose or path may exist, and only a few sorts of first reaction were searched.", "known_errors": "Such calculations failed our test of whether they predict a measured selectivity. A kinetic rule, which we fixed beforehand, turned their energies into a call of growth on one surface, on the other, or with no selectivity. It was right for 22 of 50 published cases (44%), where always saying “no selectivity” is right for 25. Of the 25 selective cases it got 6 and had 3 backwards, and it called 9 of the other 25 selective. Where all the functionals agreed it was right for 19 of 38. On 24 further cases it got 11, as does that same guess. This tests the slabs, the energies and that rule together, and says nothing of any one energy's accuracy. The simpler comparisons of rates that are given here weren't tested themselves, and neither they nor the methods' agreement should be read as a forecast of whether or where a film grows. Each surface is one small, ideal patch, which is taken to stay as it is. A rate is that of the most reactive site that was found, however scarce, so a face with few such sites can seem as reactive as one with many. Steps, grain boundaries, dirt, later reactions, the precursor's decomposition in the gas and the growth of nuclei are left out, so a ratio of first steps' rates isn't a film's selectivity. This method's transition states missed our check against measurements: r²SCAN+rVV10 put 18 of 19, mostly of small molecules on silicon and metals, lower against the gas than experiments do, and was off by 0.38 eV on average (76% of their mean size, or 3.7 decades in a rate at 250 °C), and rev-vdW-DF2 by 0.30 eV (59%). A second check judged r²SCAN+rVV10's mean errors by pass marks that we fixed beforehand. Its measurements are mostly of small molecules, and its desorptions mostly of weakly bound ones, near 200 K. The 55 free-energy barriers to desorption from metals were 22% off, mostly too high, which passes, but is no better than guessing one value for all (rev-vdW-DF2 was 30% off, mostly too low, and misses). Without Au and Ag r²SCAN+rVV10's error is 32%, which would miss. The 31 on bare oxides and graphite were 18% off, which passes (rev-vdW-DF2 was 29% off, and misses). The 20 prefactors of desorption were 1.5 decades off, mostly too high, which only just passes, but is no better than guessing one value for all. The 16 free-energy barriers to a first reaction on metals were 26% off, mostly too low, which misses (rev-vdW-DF2 was 26% off, mostly too low, and misses). The 14 free-energy barriers to a layer's decomposition on metals were 51% off, mostly too high, which misses, and is no better than guessing one value for all (rev-vdW-DF2 was 50% off, and misses). The worst was four times too high, in a perfect layer that left its fragments no free site, and 3 more layers gave no value. The 10 chances that a precursor reacts at a collision were 4.2 decades off, too high in 8, which misses, and is no better than guessing one value for all (rev-vdW-DF2 was 4.0 decades off, too high in 8, and misses). About half of those references are our estimates from the dose that saturates a face, whereas the calculation is for its best site. The 12 chances that H₂ or CH₄ reacts at a collision with a metal were 1.6 decades off, too high in 12, which passes (rev-vdW-DF2 was 1.0 decades off, too high in 10, and passes). The 43 full layers' densities were 27% off, which misses. On metals the outcome was right for 42 of 43 molecules that react on heating, and 18 of 27 that leave whole, which misses. Another 5 of its slowest cases hadn't ended. No rate was checked for a precursor of Mo, Ru or Hf, on a native oxide, or for any precursor on a layer. The SiO₂ slab isn't in its lowest form. The values here count from the slab as it was prepared, unless they say otherwise.", "definitions": "Energies are electronic ones, in eV, with no zero-point term. A binding energy, a top and a reaction energy count from the surface and the molecule apart, and are negative where they lie lower. A reaction's top is its highest saddle, or what stands in for one, and its products may lie higher still. Its barrier is that top above the whole molecule's bound state, as it's given. No barrier was searched between that state and the gas or a path's start, so the desorption barrier is taken as the binding's size. A reaction's values are those of the site where its path was followed, and its product may lie lower at another. A table of the fastest reaction's rates takes each method's own fastest at each temperature. A star marks what is bound to the surface, and ·H a molecule or ligand that has taken up a hydrogen.", "rates": {"about": "Rates are by transition-state theory, from each named method's energies on r²SCAN+rVV10's structures, with a value for each temperature. The spread is the range of the methods' logarithms. rev-vdW-DF2 and optB88-vdW are close kin, so their agreement shows little. Gases are ideal, with their translation, rigid rotation, symmetry number and spin. Calculated vibrations are r²SCAN+rVV10's harmonic ones, of the whole molecule and of the surface's light atoms that it engages. A small imaginary one counts as real, and any under 50 cm⁻¹ is raised to that. Estimated vibrations come from a rule of ours, which turns a gas's rigid motions into soft vibrations and is fitted to calculated ones, so their prefactors are only typical ones. On 919 calculated states, most of them outside that fit, it misses the free energy's thermal part by 12% on average (about 13-fold in a rate at 280 °C), and by far more with bulky ligands, so it's shifted to match a like calculated state where there is one. Every site is taken to cover 0.2 nm², to match the calculated one, to ignore its neighbours and to trap each molecule that strikes it while it's empty. Desorption follows from that by detailed balance. “At once” marks a constant over kT/h, about 10¹³ s⁻¹, where this theory fails and no spread is given. A reaction's rate is how fast an unreacted site is converted for good, if that were its only reaction. A product can fall back until its by-product leaves, or until a further step uses it up, which is assumed to take a second. Only the time that a site spends unreacted is counted, so a rate can exceed that step's. An H atom that splits off an arriving molecule on a metal is assumed not to return. The rate includes the wait for a molecule, so it can't exceed the collisions, and methods that all reach that limit may still differ on the barrier. Tunnelling, other conformers and a weakly bound molecule's free gliding are left out, so the spread isn't the whole error. These are single steps on an ideal face, and not rates of growth.", "celsius": [150, 250, 350], "pressures_Pa": {"precursor": 10}}, "surfaces": {"Cu(111)": {"is": "bare Cu(111)", "work_function_eV": {"r²SCAN+rVV10": 4.93}}, "SiO₂": {"is": "amorphous SiO₂ with 4.1 OH per nm²", "note": "This is one patch of 1.5 nm² of one glass, whose sites differ from each other and from other patches'. It has strained small rings, and hollows about 5 Å deep.", "slab's_band_edges_from_the_vacuum_eV": {"r²SCAN+rVV10": {"highest_filled": -8.15, "lowest_empty": -1.93}, "HSE06-D3(BJ)": {"highest_filled": -9.09, "lowest_empty": -1.75}}}}, "precursor_on_the_clean_surfaces": {"Cu(111)": {"cell": "0.88 nm², 64 atoms before the gas, 4×4 k-points and 510 eV", "whole_molecule": {"held_by": "no bond or hydrogen bond, going by distances", "shortest_distances_Å": {"its H to the face's Cu": 1.99}, "bader_charge_of_the_bound_molecule_e": 0.03, "binding_energy_eV": {"r²SCAN+rVV10": -0.93, "rev-vdW-DF2": -0.69, "optB88-vdW": -0.87, "spread": "0.24 eV (26%)"}, "vibrations": "calculated", "desorption": {"log10_prefactor_per_second_at_250_C": 17.3, "log10_rate_constant_per_second": {"r²SCAN+rVV10": [7.1, 9.0, 10.4], "rev-vdW-DF2": [9.9, 11.3, 12.3], "optB88-vdW": [7.8, 9.7, 10.9], "spread": [2.8, 2.3, 1.9]}}}, "fastest_reaction_by_r²SCAN+rVV10_at_250_C": {"equation": "HfCp₂Me₂ → C₁₂H₁₅Hf* + H*, by C–H scission", "doubts": ["Some of these results are doubtful; see the notes after them."], "sort": "scission of one of its C–H bonds", "lengths_at_its_top_Å": {"C–H, parting": 1.7}, "bader_charge_of_the_gas's_atoms_at_its_end_e": -0.74, "barrier_eV": {"r²SCAN+rVV10": 1.18, "rev-vdW-DF2": 1.3, "optB88-vdW": 1.38, "spread": "0.20 eV (17%)"}, "top_eV": {"r²SCAN+rVV10": 0.25, "rev-vdW-DF2": 0.61, "optB88-vdW": 0.52, "spread": "0.36 eV (144%)"}, "reaction_energy_eV": {"r²SCAN+rVV10": -0.82, "rev-vdW-DF2": -0.26, "optB88-vdW": -0.34, "spread": "0.56 eV (68%)"}, "vibrations": "calculated", "log10_prefactor_per_second_at_250_C": 12.9, "notes_on_the_results": {"doubts": ["By r²SCAN+rVV10 at 250 °C its H could return within a second, so its rate holds only if that H is carried off.", "Its reaction energy is that of a lower form of the product, to which no way was calculated."]}}, "log10_rate_of_the_fastest_reaction_per_site_per_second": {"r²SCAN+rVV10": [-2.2, -1.9, -1.6], "rev-vdW-DF2": [-6.4, -5.3, -4.5], "optB88-vdW": [-5.3, -4.4, -3.8], "spread": [4.2, 3.4, 2.9]}, "other_reactions": [{"equation": "HfCp₂Me₂ → HfC₁₁H₁₃* + CH₃*", "doubts": ["Some of these results are doubtful; see the notes after them."], "r²SCAN+rVV10": {"top_eV": -0.33, "reaction_energy_eV": -0.92}, "notes_on_the_results": {"doubts": ["Its top is a constrained structure, and no saddle.", "At 250 °C its product mostly falls back.", "On its path the molecule comes near its periodic image, so the values include that contact."]}}, {"equation": "HfCp₂Me₂ → Hf(C₅H₅)₂Me* + Me*", "doubts": ["Its top is the highest structure on the lowest way through all that DFT's search calculated, and may be no true saddle.", "Some of these results are doubtful; see the notes after them."], "r²SCAN+rVV10": {"top_eV": -0.36, "reaction_energy_eV": -0.95}, "notes_on_the_results": {"doubts": ["At 250 °C its product mostly falls back.", "Its top has no imaginary vibration among the atoms that were moved, so it's very flat, or needs more of the face to move."]}}, {"equation": "HfCp₂Me₂ → Hf(C₅H₅)Me₂* + C₅H₅*", "doubts": ["Some of these results are doubtful; see the notes after them."], "r²SCAN+rVV10": {"top_eV": 0.23, "reaction_energy_eV": -0.96}, "notes_on_the_results": {"doubts": ["At 250 °C its product mostly falls back.", "On its path the molecule comes near its periodic image, so the values include that contact."]}}]}, "SiO₂": {"cell": "1.45 nm², 101 atoms before the gas, 1×1 k-points and 540 eV", "whole_molecule": {"held_by": "no bond or hydrogen bond, going by distances", "shortest_distances_Å": {"its C to the face's H": 2.1}, "bader_charge_of_the_bound_molecule_e": 0.06, "binding_energy_eV": {"r²SCAN+rVV10": -1.2, "rev-vdW-DF2": -1.09, "optB88-vdW": -1.44, "HSE06-D3(BJ)": -1.35, "ωB97M-V": -1.3, "spread": "0.35 eV (29%)"}, "vibrations": "calculated", "desorption": {"log10_prefactor_per_second_at_250_C": 18.1, "log10_rate_constant_per_second": {"r²SCAN+rVV10": [5.3, 7.8, 9.4], "rev-vdW-DF2": [6.6, 8.9, 10.3], "optB88-vdW": [2.4, 5.5, 7.5], "HSE06-D3(BJ)": [3.4, 6.3, 8.2], "ωB97M-V": [4.1, 6.8, 8.6], "spread": [4.2, 3.4, 2.8]}}}, "fastest_reaction_by_r²SCAN+rVV10_at_250_C": {"equation": "O–H* + HfCp₂Me₂ → O–Hf(C₅H₅)₂Me* + CH₄", "doubts": ["Some of these results are doubtful; see the notes after them."], "sort": "exchange of its Me with the face's O–H", "lengths_at_its_top_Å": {"O–H, parting": 1.31, "Hf–C, parting": 2.43, "H–C, forming": 1.32, "Hf–O, forming": 3.58}, "barrier_eV": {"r²SCAN+rVV10": 0.46, "rev-vdW-DF2": 0.36, "optB88-vdW": 0.38, "HSE06-D3(BJ)": 0.51, "ωB97M-V": 0.64, "spread": "0.28 eV (61%)"}, "top_eV": {"r²SCAN+rVV10": -0.74, "rev-vdW-DF2": -0.72, "optB88-vdW": -1.05, "HSE06-D3(BJ)": -0.84, "ωB97M-V": -0.66, "spread": "0.39 eV (53%)"}, "reaction_energy_with_the_by_product_in_the_gas_eV": {"r²SCAN+rVV10": -2.51, "rev-vdW-DF2": -2.42, "optB88-vdW": -2.74, "HSE06-D3(BJ)": -2.58, "ωB97M-V": -2.59, "spread": "0.32 eV (13%)"}, "desorption_barrier_of_the_by_product_eV": {"r²SCAN+rVV10": 0.16, "rev-vdW-DF2": 0.15, "optB88-vdW": 0.22, "HSE06-D3(BJ)": 0.18, "ωB97M-V": 0.18, "spread": "0.07 eV (44%)"}, "vibrations": "calculated", "log10_prefactor_per_second_at_250_C": 12.4, "notes_on_the_results": {"doubts": ["Another proposed path, which might be lower, came to nothing in DFT."]}}, "log10_rate_of_the_fastest_reaction_per_site_per_second": {"r²SCAN+rVV10": [4.1, 4.1, 3.7], "rev-vdW-DF2": [4.1, 4.0, 3.7], "optB88-vdW": [4.1, 4.1, 4.1], "HSE06-D3(BJ)": [4.1, 4.1, 4.0], "ωB97M-V": [4.1, 3.9, 3.3], "spread": [0.0, 0.2, 0.8]}, "other_reactions": [{"equation": "O–H* + HfCp₂Me₂ → O–Hf(C₅H₅)Me₂* + CpH", "doubts": ["Some of these results are doubtful; see the notes after them."], "r²SCAN+rVV10": {"top_eV": 0.36, "reaction_energy_with_the_by_product_in_the_gas_eV": -0.49}, "notes_on_the_results": {"doubts": ["Its saddle is very loose, or another motion's."]}}]}}, "comparison": {"about": "These are calculated steps on ideal slabs, and no forecast of whether or where a film grows, even where the methods agree. A rule that we built on such steps called 22 of 50 published cases of selective deposition rightly (44%), where always saying “no selectivity” gets 25. What follows comes from the same states as the rates above. The precursor's uptake is how often an empty site gains it for at least a second. Where the bound molecule stays that long, every collision is assumed to count, less any that a calculated saddle before that state turns back. Otherwise it's the collisions times the chance of its likeliest reaction that leaves its central atom there. It has a range where a product can fall back or carry that atom off, or where the whole molecule, if it ignored its neighbours, would fill most sites but leaves within a second, as the further step that uses that state up takes a second or no time. Where r²SCAN+rVV10 has a by-product leave within that second, its calculated exit is the further step, and gives no range.", "log10_of_the_precursor's_uptake_on_Cu(111)_over_that_on_SiO₂": {"r²SCAN+rVV10": ["-6.3 to -2.3", "-5.9 to -3.0", "-5.4 to -3.1"], "rev-vdW-DF2": ["-10.5 to -6.8", "-9.3 to -6.6", "-8.2 to -6.1"], "optB88-vdW": ["-9.4 to -5.5", "-8.5 to -5.6", "-7.8 to -5.6"], "spread": [4.5, 3.6, 3.0]}, "at_250_C": "By r²SCAN+rVV10, on Cu(111) the precursor is taken up by reacting (HfCp₂Me₂ → C₁₂H₁₅Hf* + H*, by C–H scission), at about 10^-2 s⁻¹, or at very roughly 10^1 s⁻¹ if the product of another path (HfCp₂Me₂ → Hf(C₅H₅)₂Me* + Me*), which can fall back, is used up at once. On Cu(111) that holds only if the H that it loses doesn't return, which is unlikely unless it reacts further, as the step is uphill in free energy even with that H gone as H₂. On SiO₂ the precursor is taken up by reacting (O–H* + HfCp₂Me₂ → O–Hf(C₅H₅)₂Me* + CH₄), at about 10^4 s⁻¹. Its calculated uptake is at least tenfold faster on SiO₂ by all 3 methods."}, "run_times": {"about": "Measured hours of all the calculations that this pair draws on, most of which other records share. A card is a GPU.", "programs": ["dft", "dft", "PET-MAD-S 1.6.0", "dft-python", "simple-dftd3 1.7"], "r²SCAN+rVV10": {"core_hours": 1331.86, "card_hours": 0.28}, "rev-vdW-DF2": {"core_hours": 69.58}, "optB88-vdW": {"core_hours": 69.35}, "HSE06-D3(BJ)": {"core_hours": 0.16, "card_hours": 0.07}, "ωB97M-V": {"core_hours": 0.46, "card_hours": 0.15}, "searches, and other runs": {"core_hours": 267.34, "card_hours": 0.08}}}